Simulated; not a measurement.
{"formula": "HgMnO3", "space_group": "P-1", "property": "orbital make-up of the electronic states", "method": {"name": "r²SCAN+U (U = 1.7 eV on Mn), with Löwdin's projections of the states", "program": "our DFT code", "known_error": "In our tests on eleven compounds of Cr to Ni, VASP's U, which acts on other orbitals than our DFT code's, gave the d states 1 to 9 points more of the valence edge, in one made the lowest empty state another band's, and moved the d states' centre up by up to 0.4 eV and the anion's p down by up to 0.6 in the five where those were compared, while another choice of orbitals often changes a share by 10 to 60% of itself."}, "notes": ["Our DFT code projects the states on free atoms' orbitals, made orthogonal by Löwdin's method, and our own script averages over energy, so counts and shares are approximate.", "A shell's centre is the mean energy of the middle 80% of its filled states, over all its element's atoms, and its marks are the means around their 10% and 90% points. Its count includes its share of the bonds, so a formally empty shell has one too.", "What a shell has below the lowest energy that is counted, as in the 2s bands of N, O and F, is left out, so its count can be short.", "Energies are from the valence-band top, and states are counted down to −12 eV, or −17 for Hg 5d. A shell may have gaps between its marks, so its centre is a mean and needn't be a level. Weight in a distant band can pull a mark far out, and the centre too.", "The U lowers the filled states of the shell that it acts on and raises the empty ones, so these figures depend on its size.", "The shares of the highest filled and the lowest empty state are means over any states that are degenerate with them. Those within 0.3 eV can differ, since a flatter band nearby can outweigh that state.", "The rest of the states lies in shells that aren't named, such as most elements' outer s, or in no orbital, as between the atoms. Most metals' empty p shells aren't projected on, so their neighbours' counts and shares take in part of that weight.", "These states are calculated without spin–orbit coupling, which would split Hg 5d.", "The remaining notes are on the crystal's structure and ground state.", "In our tests on oxides, the gap in r²SCAN with a U missed measured ones by 0.5 eV on average, and was about as often too wide as too narrow.", "r²SCAN+U can choose the wrong magnetic order, or give one to a crystal that really has none."], "structure": {"cell": {"a": 5.125, "b": 5.136, "c": 5.844, "alpha": 96.1, "beta": 109.5, "gamma": 119.09}, "sites": [["Hg", "2i", 0.2337, 0.1393, 0.3915], ["Mn", "2i", 0.3262, 0.6669, 0.9911], ["O", "2i", 0.1225, 0.6905, 0.2034], ["O", "2i", 0.2741, 0.93, 0.807], ["O", "2i", 0.488, 0.5184, 0.7893]], "relaxed_in": "r²SCAN+U (U = 1.7 eV on Mn)", "starting_structure": "a calculated one from the Open Quantum Materials Database"}, "values": {"filled_shells": {"Hg 5d": {"electrons_per_atom": 9.9, "centre_eV": -5.17, "lower_mark_eV": -6.4, "upper_mark_eV": -2.5}, "Mn 3d": {"electrons_per_atom": 4.8, "centre_eV": -3.64, "lower_mark_eV": -6.0, "upper_mark_eV": -1.0}, "O 2p": {"electrons_per_atom": 5.0, "centre_eV": -2.78, "lower_mark_eV": -6.0, "upper_mark_eV": -0.5}}, "shares_within_0.3_eV_of_the_valence_band_top_percent": {"O 2p": 73, "Mn 3d": 13, "Hg 5d": 11, "the rest": 3}, "shares_within_0.3_eV_of_the_conduction_band_bottom_percent": {"Mn 3d": 45, "O 2p": 26, "Hg 5d": 1, "the rest": 28}, "shares_of_the_highest_filled_state_percent": {"O 2p": 69, "Mn 3d": 19, "Hg 5d": 9, "the rest": 4}, "shares_of_the_lowest_empty_state_percent": {"Mn 3d": 46, "O 2p": 23, "Hg 5d": 2, "the rest": 30}}, "ground_state": {"method": "r²SCAN+U", "program": "our DFT code", "energy_above_hull_meV_per_atom": 44, "magnetic_order": "antiferromagnetic"}, "notes_on_the_results": {"notes": ["The remaining notes are on the crystal's structure and ground state.", "The crystal's relaxation began in space group R-3 with 10 atoms in the primitive cell, and didn't keep that symmetry."]}, "run_times": {"this_property": ["Our DFT code, r²SCAN+U single point with density of states (20 atoms, 75 k-points, 924-point k-mesh for the density of states, spin-polarised): 2.9 min on 16 vCPUs (Intel Xeon)."]}}